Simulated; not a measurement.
{"formula": "LaYAu", "space_group": "P4/nmm", "property": "relaxed structure and formation energy", "method": {"name": "r²SCAN", "program": "our DFT code", "known_error": "On alloys and other crystals with few anions or none in our tests, it missed measured formation enthalpies by 0.05 eV per atom and volumes by 1.5% on average. Its competing phases and elements may have used any of our builds. Put on one zero, their energies agreed within 0.13 meV per atom in nine of ten, but about one magnetic run in fifty ended in another state."}, "notes": ["A learned potential took the relaxation's first steps, and DFT finished it. No distortion of lower symmetry was looked for, except any that an order of spins or orbitals brings, so the crystal may be unstable against one.", "The values with spin–orbit coupling rest on a further run, with no atom moved. All the others leave it out. In our tests on six compounds, our DFT code and VASP differed by 0.01 eV per atom on average in the coupling's effect on the formation energy.", "The hull is built from a list of measured and predicted phases of these elements, in the same method. Most of those were relaxed by a learned potential and then loosely by DFT, which in a few left the potential's cell as it was.", "In our tests the cohesive energies of 22 transition metals missed by 0.4 eV per atom on average, and a compound carries its elements' errors in proportion.", "The states at the Fermi level are averaged over about 0.1 eV.", "The formation energy is relative to double hcp La, hcp Y (ferromagnetic in r²SCAN, unlike the real metal; the moments lower that metal by about 40 meV per Y atom) and fcc Au.", "Our list of phases has no other structure of this formula, so none was compared."], "values": {"formation_energy_eV_per_atom": -0.649, "energy_above_hull_meV_per_atom": 22, "cohesive_energy_eV_per_atom": 4.47, "band_gap_eV": 0.0, "states_at_fermi_level_per_eV_per_atom": 0.91, "unenhanced_sommerfeld_coefficient_mJ_per_K2_per_mol_of_atoms": 2.16, "density_g_per_cm3": 7.9, "volume_Å3_per_atom": 29.76, "magnetic_order": "none", "formation_energy_with_spin_orbit_eV_per_atom": -0.684, "band_gap_with_spin_orbit_eV": 0.0, "states_at_fermi_level_with_spin_orbit_per_eV_per_atom": 0.92, "dimensions_of_bonding": 3, "is_polar": false, "nearest_neighbours_Å": {"La–Au": 2.91, "Y–Au": 2.94}, "neighbours": {"La": "5 Au (1 at 2.91 and 4 at 3.70 Å), 4 Y at 3.74 Å and 4 La at 3.88 Å", "Y": "4 Au at 2.94 Å, 4 Y at 3.49 Å and 4 La at 3.74 Å [distorted cuboctahedron]", "Au": "5 La (1 at 2.91 and 4 at 3.70 Å) and 4 Y at 2.94 Å"}, "lowest_mixture_of_other_formulas": [{"formula": "La2Au", "space_group": "Pnma", "share_of_atoms": 0.5, "formation_energy_eV_per_atom": -0.632, "structure_is_from": "the Materials Project"}, {"formula": "Y2Au", "space_group": "Pnma", "share_of_atoms": 0.5, "formation_energy_eV_per_atom": -0.709, "structure_is_from": "the Materials Project"}], "energy_above_that_mixture_meV_per_atom": 22}, "structure": {"origin_choice": 2, "cell": {"a": 4.94, "c": 7.317}, "sites": [["La", "2c", 0.25, 0.25, 0.3846], ["Y", "2a", 0.75, 0.25, 0], ["Au", "2c", 0.25, 0.25, 0.7826]], "relaxed_in": "r²SCAN", "before_relaxation": {"source": "a calculated one from the Alexandria database", "space_group": "P4/nmm", "origin_choice": 2, "cell": {"a": 4.913, "c": 7.427}, "sites": [["La", "2c", 0.25, 0.25, 0.3818], ["Y", "2a", 0.75, 0.25, 0], ["Au", "2c", 0.25, 0.25, 0.7765]]}}, "notes_on_the_results": {"notes": ["No lower state came from starting with parallel or opposed spins."]}, "run_times": {"relaxation_and_ground_state": ["The learned potential PET-MAD, first guess at the structure, which DFT may not use (6 atoms): 11 s on 4 vCPUs (Intel Xeon).", "Our DFT code, r²SCAN single point, 12 runs: from 7 s (6 atoms, 245 k-points, light settings) to 34 s (12 atoms, 96 k-points, spin-polarised, light settings) on 4 vCPUs (AMD EPYC), summing to 3.1 min.", "Our DFT code, r²SCAN single point (12 atoms, 5×5×5 k-mesh, spin-polarised, light settings): 13 s on 16 vCPUs (AMD EPYC).", "Our DFT code, r²SCAN relaxation (6 atoms, 216 k-points, 5 steps): 20 s on 4 vCPUs (AMD EPYC).", "Our DFT code, r²SCAN single point with band energies (6 atoms, 256 k-points, bands at 144 k-points): 16 s on 4 vCPUs (AMD EPYC).", "Our DFT code, r²SCAN single point with density of states (6 atoms, 108 k-points, 864-point k-mesh for the density of states): 13 s on 4 vCPUs (AMD EPYC).", "Our DFT code, r²SCAN+SOC single point with density of states (6 atoms, 108 k-points, 864-point k-mesh for the density of states): 17 s on 16 vCPUs (AMD EPYC).", "Together these used 25 vCPU-minutes."]}}